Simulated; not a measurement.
{"formula": "RbTiNbO5", "space_group": "Pnma", "property": "spin–orbit splittings at the band edges", "method": {"name": "r²SCAN with spin–orbit coupling", "program": "dft", "known_error": "In our tests on 11 semiconductors with no atom heavier than tellurium, r²SCAN's split-off energies were typically 5% under the measured ones (in Carrier and Wei, arXiv:cond-mat/0403409), while its gaps are usually too narrow, and its spin splittings have had only one test against measurement (Sakano et al., arXiv:1205.3005)."}, "notes": ["The bands, and so the gap, were made self-consistent with spin–orbit coupling, with no atom moved.", "The crystal has an inversion, which with time reversal keeps every level twofold, so no band's spins are split.", "Coordinates of k are in the reciprocal axes of the conventional cell.", "The remaining notes are on the crystal's structure and ground state.", "In a wide-gap oxide of Ti, V, Nb, Ta, Mo or W, the gap in r²SCAN is typically 0 to 15% below the measured edge of absorption, by our tests."], "values": {"r²SCAN_gap_without_the_coupling_eV": 3.29, "r²SCAN_gap_with_the_coupling_eV": 3.29, "valence_top_at": "near k = (0.4, 0.47, 0.03)", "conduction_bottom_at": "Γ", "valence_spin_splitting_meV": 0, "valence_spin_splitting_coefficient_α_eV_Å": 0, "conduction_spin_splitting_meV": 0, "conduction_spin_splitting_coefficient_α_eV_Å": 0}, "structure": {"cell": {"a": 6.454, "b": 3.807, "c": 19.049}, "sites": [["Rb", "4c", 0.2149, 0.25, 0.1938], ["Ti", "4c", 0.1804, 0.25, 0.5328], ["Nb", "4c", 0.2269, 0.25, 0.894], ["O", "4c", 0.0315, 0.25, 0.6163], ["O", "4c", 0.1587, 0.25, 0.8035], ["O", "4c", 0.2641, 0.25, 0.4234], ["O", "4c", 0.3556, 0.25, 0.0099], ["O", "4c", 0.4324, 0.25, 0.5706]], "relaxed_in": "r²SCAN", "starting_structure": "a calculated one from the Materials Project"}, "ground_state": {"method": "r²SCAN", "program": "dft", "energy_above_hull_meV_per_atom": 0, "magnetic_order": "none"}, "notes_on_the_results": {"notes": ["Without the coupling, neither edge is a threefold level that lies clear of the other bands, so no split-off energy is given."]}, "run_times": {"this_property": ["r²SCAN+SOC single point with band energies (32 atoms, 18 k-points, with a search for the band edges over many further k-points): 42 s on 16 vCPUs (Intel Xeon)."]}}